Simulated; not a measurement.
{"film": "amorphous InGaZnO₄ (cooled at 3 K/ps)", "defect": "two H in an oxygen vacancy", "method": "Plane-wave PAW DFT in VASP 6.6.1, with the potentials In_d, Ga_d_GW, Zn, O and H, at 450 eV, in a periodic amorphous cell of about 72 metal atoms, made self-consistent at the one k-point (¼, ¼, ¼). Each run begins with a rough one in PBEsol, which in a charged cell gives a BRMIX warning, as it starts from neutral atoms. Every run is a single point at a structure that r²SCAN relaxed in our DFT code, in a cell that a learned potential had quenched. A defect's structure is a minimum from a search about one site. It needn't be the lowest there, nor its charge the stable one. The cell has one defect for about 100 O, and a uniform background cancels any charge. Its O are matched to the perfect film's by the least movement, which also names any vacant site, and a distance from the defect is from the nearest of that site and its H. r²SCAN and LAK are meta-GGAs, and HSE06 is a screened hybrid. A shift is a core electron's binding energy, as XPS sees it, less its element's mean in the perfect cell. An initial-state shift has no hole, and is that of the depth of r²SCAN's 1s level, for the metals too. A shift with the hole comes from the cost in total energy of taking an electron from one atom's O 1s, In 3d, Ga 2p or Zn 2p shell and out of the cell, while the valence electrons relax, without spin, and the atoms and the other core electrons are held. That cost less the 1s level's depth is set against its mean over eight O, or two atoms of that metal, drawn at random from the perfect cell, and the difference is added to the initial-state shift. A defect's cell is aligned with the perfect one on the levels of the half of the atoms that lie furthest from the defect. The atoms described are any hydroxyl's O, the nearest metal to any H on metal and, where electrons are trapped, the nearby metal or pair of metals whose spheres gain most s electrons in r²SCAN. Beside an H, those must also match the metals that hold the electrons in our DFT code. If that leaves no O or no metal, the most changed one is added, which is that within 4 Å whose 1s level the defect moves most, up or down. In, Ga and Zn count as bonded to O within 2.65, 2.35 and 2.5 Å, and to H within 2.45, 2.2 and 2.25, and H to O within 1.3.", "film's_making": "The film is modelled by 8 cubic, periodic and stoichiometric cells of 168 atoms, with no surface and no hydrogen of their own. A learned potential cooled each from a melt, at 3 K/ps from 1,900 to 700 K, at no pressure. r²SCAN relaxed the cells to zero pressure, though a cube keeps a shear stress of about 1 GPa, and aged them: it put a vacancy (neutral, and +2) or a proton at each O, or a hydride beside each metal atom, relaxed, undid that and relaxed again, and kept any form that was over 0.04 eV lower with no O–O or metal–metal bond. A wider search can still find lower ones. A sputtered or ALD film isn't made so, and its structure may differ.", "known_errors": "An initial-state shift can have the wrong sign beside a defect: in our first 450 or so defects, r²SCAN's hole added 0.4 to 1.0 eV at a hydroxyl, and took 0.3 to 1.0 eV from a metal with trapped electrons, 0.2 ± 0.1 from a hydride's metal and 0.1 ± 0.2 from an O beside a vacancy. Beside a charged defect that was alone, with no free carriers, the shifts would be roughly 0.2 eV higher for each positive charge and lower for each negative one, which can be 100% of them, and that isn't added. The few drawn atoms leave the zero of the shifts with a hole unsure by about 0.04 eV, or 8% of a shift of 0.5 eV. In five defects' cells, a cutoff of 600 eV or four k-points moved r²SCAN's shifts by at most 0.01 eV, or 2% of their mean size. Between gases, such shifts were within about 5% of those of PySCF with all electrons, though each metal had only two or three gases. No larger cell was tried, and no second code has repeated a film.", "lab_check": "Against hydroxyls' measured O 1s shifts in eight crystalline hydroxides and oxyhydroxides, r²SCAN's were 14% (0.16 eV) off on average, mostly too small, which passes our bar of 25%. LAK's and HSE06's were 12% off. In amorphous InGaZnO₄, ZnGa₂O₄ and ZnAl₂O₄, seven separations of O 1s from a metal's line, less the same in that metal's own oxide, were 92% (0.23 eV) off in r²SCAN, which misses that bar, though the sources themselves scatter by 0.1 to 0.3 eV. The shifts of metal–metal bonds in GaSe and InSe had the right sign and were 33% too small, but are too few for a test. No shift at a vacancy or a hydride was checked.", "series": "XPS shifts: pairs of H in oxygen vacancies in amorphous InGaZnO₄ (cooled at 3 K/ps)", "cell": {"name": "cell 1, site 100", "atoms_with_no_defect": "In24 Ga24 Zn24 O96", "side_Å": 12.86, "film's_density_g/cm³": 5.88}, "charge": "0", "hydrogen_is": "two H on metals", "metals_about_the_vacant_site_in_the_perfect_film": "Ga3", "atoms_within_4_Å_of_the_defect_or_described_below,_by_their_numbers_in_this_cell,_xyz_in_Å": "the vacant site: -0.09 0.38 -0.12; H 167: 0.00 0.00 0.00; H 168: -1.45 -1.80 -0.40; Ga 45: 0.75 0.02 -1.41; In 6: -1.32 -2.41 -2.10; Zn 68: -1.86 -1.98 1.40; Ga 24: -1.32 2.03 0.06; O 91: -0.18 1.85 -1.64; Ga 46: 1.46 -1.66 1.03; O 138: 0.04 -2.74 1.35; O 129: 2.05 0.04 1.40; O 120: 1.72 -1.73 -0.81; O 112: -3.37 -1.90 -2.19; O 85: -3.55 -1.04 1.00; Zn 56: -3.81 -0.49 -0.84; O 126: 0.21 2.73 1.30; O 110: -0.72 -4.35 -1.50; O 131: -2.71 1.14 -1.07; O 137: -0.31 -0.60 -2.86; Ga 47: 1.48 1.63 2.02; O 81: -2.16 1.77 1.71; O 136: 2.24 0.83 -2.22; O 96: -2.13 -3.77 2.28; In 17: 0.34 -4.63 0.24; In 12: -1.73 1.09 -3.04; O 99: -1.71 -0.94 3.08; O 115: -1.40 3.89 -0.54; O 124: 0.56 1.16 3.62; In 10: 1.54 2.96 -2.48; Zn 71: -4.29 -3.60 -2.33; O 74: -1.36 -3.31 -4.10", "about_this_form": ["The film doesn't go back once this defect is undone, so its changes include a lasting rearrangement."], "atoms": [{"line": "O 1s of atom 137", "is": "the most changed O within 4 Å", "neighbours_(and_how_many_O_each_metal_has)": "Ga at 1.91 Å (4 O), In at 2.20 Å (4 O), In at 2.22 Å (6 O), In at 2.25 Å (5 O)", "from_the_defect_Å": 2.92, "in_the_perfect_film": "Ga at 1.90 Å (5 O), In at 2.13 Å (4 O), In at 2.23 Å (5 O), In at 2.23 Å (6 O)", "moved_from_there_Å": 0.1, "initial-state_shift_in_r²SCAN_eV": 0.41, "of_which_the_change_from_the_perfect_film_eV": -0.46, "shift_with_the_hole_eV": {"r²SCAN": 0.2, "LAK": 0.22, "HSE06": 0.25}}, {"line": "Ga 2p of atom 45", "is": "the nearest metal to an H on metal", "neighbours": "O at 1.88, 1.91, 2.06 and 2.08 Å; H at 1.60 Å; nearest metal Ga at 3.05 Å", "from_the_defect_Å": 1.58, "in_the_perfect_film": "O at 1.89, 1.89, 1.90, 1.94 and 2.10 Å; nearest metal Ga at 2.78 Å", "moved_from_there_Å": 0.54, "initial-state_shift_in_r²SCAN_eV": 0.14, "of_which_the_change_from_the_perfect_film_eV": -0.19, "shift_with_the_hole_eV": {"r²SCAN": -0.03, "LAK": 0.0, "HSE06": -0.02}}, {"line": "In 3d of atom 6", "is": "the nearest metal to an H on metal", "neighbours": "O at 2.12, 2.12, 2.19 and 2.20 Å; H at 1.81 Å; nearest metal Zn at 3.21 Å", "from_the_defect_Å": 1.81, "in_the_perfect_film": "O at 2.06, 2.07, 2.11 and 2.13 Å; nearest metal Ga at 3.15 Å", "moved_from_there_Å": 0.31, "initial-state_shift_in_r²SCAN_eV": 0.06, "of_which_the_change_from_the_perfect_film_eV": -0.61, "shift_with_the_hole_eV": {"r²SCAN": -0.18, "LAK": -0.19, "HSE06": -0.18}}], "other_atoms_within_4_Å": {"columns": "the atom (and its neighbours), its distance from the defect in Å, its initial-state shift in r²SCAN, and the change in that from the perfect film, in eV", "rows": ["Zn 68 (4 O and 1 H, was 4 O) 1.85 -0.44 0.14", "Ga 24 (5 O) 2.07 0.24 0.16", "O 91 (In2Ga2) 2.11 -0.26 0.22", "Ga 46 (4 O) 2.44 -0.05 -0.10", "O 138 (InGa2Zn, was InGaZn) 2.48 -0.02 -0.20", "O 129 (Ga2Zn) 2.48 -0.04 -0.28", "O 120 (Ga3) 2.57 0.07 -0.14", "O 112 (InZn3) 2.63 -0.13 -0.40", "O 85 (InGaZn2, was GaZn2) 2.64 -0.23 0.04", "Zn 56 (4 O) 2.74 -0.20 -0.02", "O 126 (InGa2Zn) 2.77 0.13 0.20", "O 110 (In2Zn) 2.87 -0.27 -0.40", "O 131 (InGaZn2) 2.88 0.06 -0.11", "Ga 47 (4 O) 2.93 -0.14 -0.10", "O 81 (In2Ga) 3.10 -0.82 0.04", "O 136 (InGa2, was In2Ga2) 3.16 0.40 -0.32", "O 96 (GaZn2) 3.39 -0.70 -0.41", "In 17 (5 O) 3.41 0.28 -0.22", "In 12 (6 O) 3.43 -0.23 0.02", "O 99 (InZn2) 3.59 -1.03 -0.11", "O 115 (InGa2Zn) 3.77 0.27 -0.13", "O 124 (InGaZn2) 3.84 0.36 0.10", "In 10 (5 O) 3.86 -0.22 -0.23", "Zn 71 (4 O) 3.88 0.08 -0.14", "O 74 (InGa2Zn, was InGa2) 4.00 0.15 0.16"]}, "initial-state_shifts_in_r²SCAN_of_the_cell's_95_O": {"mean_change_from_the_perfect_film_of_the_17_within_4_Å_eV": -0.13, "greatest_eV": {"here": 0.78, "at_the_same_sites_in_the_perfect_film": 0.87}, "number_over_+0.8_eV": {"here": 0, "at_the_same_sites_in_the_perfect_film": 1}}, "mean_seconds_for_one_hole_on_16_vCPUs,_with_the_last_two_starting_from_r²SCAN's_orbitals": {"the start in PBEsol": 384, "r²SCAN": 689, "LAK": 592, "HSE06": 3103}, "run_times": ["r²SCAN ground state, with core levels and field gradients, in VASP, 2 runs (168 to 169 atoms): 471 to 663 s each on 16 vCPUs (Intel Xeon).", "single points with a core hole in r²SCAN, then LAK, then HSE06, in VASP, 3 runs (169 atoms): 4,590 to 4,890 s each on 16 vCPUs (Intel Xeon).", "LAK ground state, with core levels and field gradients, in VASP (169 atoms): 1,076 s on 16 vCPUs (AMD EPYC).", "HSE06 ground state, with core levels and field gradients, in VASP (169 atoms): 4,299 s on 16 vCPUs (AMD EPYC)."]}